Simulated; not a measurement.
{"formula": "BaMn2P2", "space_group": "I4/mmm", "property": "orbital make-up of the electronic states", "method": {"name": "r²SCAN, with Löwdin's projections of the states", "program": "our DFT code", "known_error": "In our tests on 61 crystals, our DFT code and VASP agreed within 0.05 eV on a centre and 1 point on a share nine times in ten, but another choice of orbitals often changes a share by 10 to 60% of itself, and typically moves a centre by 0.1 eV, or by 0.3 for an early metal's d and 0.7 for a metal's p."}, "notes": ["Our DFT code projects the states on free atoms' orbitals, made orthogonal by Löwdin's method, and our own script averages over energy, so counts and shares are approximate.", "A shell's centre is the mean energy of the middle 80% of its filled states, over all its element's atoms, and its marks are the means around their 10% and 90% points. Its count includes its share of the bonds, so a formally empty shell has one too.", "Energies are from the valence-band top, and states are counted down to −12 eV, or −17 for Ba 5p and P 3p. A shell may have gaps between its marks, so its centre is a mean and needn't be a level. Weight in a distant band can pull a mark far out, and the centre too.", "The shares of the highest filled and the lowest empty state are means over any states that are degenerate with them. Those within 0.3 eV can differ, since a flatter band nearby can outweigh that state.", "The rest of the states lies in shells that aren't named, such as most elements' outer s, or in no orbital, as between the atoms. Most metals' empty p shells aren't projected on, so their neighbours' counts and shares take in part of that weight.", "The empty d shell of Ba is projected on for the shares, and not for the counts.", "The d shell of Ba is wide enough to take in part of the neighbours' states, so its weight in the filled states can be too high.", "These states are calculated without spin–orbit coupling, which would split Ba 5p.", "The remaining notes are on the crystal's structure and ground state.", "r²SCAN can choose the wrong magnetic order, or give one to a crystal that really has none."], "caution": "The crystal's structure or ground state is in some doubt; see the notes after the results.", "structure": {"cell": {"a": 4.036, "c": 13.072}, "sites": [["Ba", "2a", 0, 0, 0], ["Mn", "4d", 0, 0.5, 0.25], ["P", "4e", 0, 0, 0.3545]], "relaxed_in": "r²SCAN", "starting_structure": "a calculated one from the Materials Project"}, "values": {"filled_shells": {"Ba 5p": {"electrons_per_atom": 6.0, "centre_eV": -13.85, "lower_mark_eV": -14.2, "upper_mark_eV": -13.2}, "Mn 3d": {"electrons_per_atom": 5.6, "centre_eV": -2.99, "lower_mark_eV": -4.5, "upper_mark_eV": -1.0}, "P 3p": {"electrons_per_atom": 4.5, "centre_eV": -2.97, "lower_mark_eV": -4.8, "upper_mark_eV": -0.8}}, "shares_within_0.3_eV_of_the_valence_band_top_percent": {"Mn 3d": 49, "P 3p": 43, "Ba 5d": 5, "the rest": 3}, "shares_within_0.3_eV_of_the_conduction_band_bottom_percent": {"Mn 3d": 51, "Ba 5d": 34, "P 3p": 3, "the rest": 12}, "shares_of_the_highest_filled_state_percent": {"Mn 3d": 57, "P 3p": 39, "Ba 5d": 3, "the rest": 1}, "shares_of_the_lowest_empty_state_percent": {"Ba 5d": 54, "Mn 3d": 33, "P 3p": 1, "the rest": 12}}, "ground_state": {"method": "r²SCAN", "program": "our DFT code", "energy_above_hull_meV_per_atom": 0, "magnetic_order": "antiferromagnetic"}, "notes_on_the_results": {"notes": ["The highest energy at which Ba 5p holds most of the states is −13.50 eV, and the next band begins 1.70 eV above that.", "The remaining notes are on the crystal's structure and ground state.", "Without a U, the gap in r²SCAN of a compound with moments on an open d shell can be several times too narrow."]}, "run_times": {"this_property": ["Our DFT code, r²SCAN single point with density of states, 2 runs (5 atoms, 8×8×8 k-mesh, 15×15×15 k-mesh for the density of states, spin-polarised): 20 to 21 s each on 16 vCPUs (AMD EPYC).", "Of these, the runs added for the analysis of the shells used 5.3 vCPU-minutes.", "Of these, the runs added for the analysis of the band edges used 5.6 vCPU-minutes."]}}